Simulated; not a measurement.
{"material": "amorphous Si₆₉Ti₁₃B₁₁Al₇ oxide", "family": "silicate glasses and oxynitrides", "design": {"base": "Si", "second": "Al", "second_percent": 7, "third": "Ti", "third_percent": 13, "fourth": "B", "fourth_percent": 11, "nitrogen": 0}, "nominal_atomic_percent": {"Al": 2.41, "B": 3.78, "O": 65.64, "Si": 23.71, "Ti": 4.47}, "method": "One cell of this glass, which learned potentials quenched from the melt and DFT then relaxed. One cell's values scatter about the glass's. Springs kept the hot anions from pairing. So fast a quench leaves more disorder than a real glass has, and the composition may really crystallise or unmix. VASP then calculated the cells in r²SCAN+rVV10 at one k-point, without spin. A cell counts as relaxed if no force is over 0.15 eV/Å. A learned potential proposes how the ions follow a strain or a field, and directions in which it slides are pinned. That can leave one cell's modulus a fifth too high. The moduli are Voigt's averages, an upper bound. Neighbours are counted within 1.32 times the cation's usual distance to its three nearest anions, and their means are over the cations. The mean bond length averages each kind of bond's median. The formation energy is from the elements' crystals and molecules, whose runs had their own cutoff and k-meshes, with no correction. The electrons' responses are plain r²SCAN's. The spectrum is of independent electrons on a finer mesh, with the empty bands raised by HSE06's shift. Tauc's line is fitted where α is 30,000 to 100,000 per cm, and no gap is given where it ends well below the cells' lowest transitions. The index is at 633 nm, from ε∞ in a finite field, with that spectrum's dispersion.", "check_against_measurements": {"summary": "Against measurements on dense films and bulk glasses of oxides and oxynitrides, this method's mean error, and its root-mean-square error in a change, were: density 1% low and 5% (45 cases); Young's modulus 18% low and 21% (29 cases); index 1% high and 3% (34 cases); dielectric constant κ 3% low and 37% (76 cases); Tauc gap 13% low and 23% (31 cases, and 1 with no value). Over amorphous materials of all sorts, they were 1% high and 2% for 50 bond lengths, and 1% high and 13% for 53 coordination numbers. No formation energy or thermal conductivity was compared.", "properties": {"density": {"bar": "met", "least_change_taken_as_resolved": "12%"}, "Young's modulus": {"bar": "missed, with an error in a change of 21% (23% among films), against a bar of 11% and 64% for predicting no change", "least_change_taken_as_resolved": "26%"}, "refractive index": {"bar": "missed, with an error in a change of 4.1% among films, against a bar of 3.5% and 19% for predicting no change", "least_change_taken_as_resolved": "7%"}, "dielectric constant κ": {"bar": "missed, with an error in a change of 37% (45% among films), against a bar of 15% and 90% for predicting no change", "least_change_taken_as_resolved": "57%"}, "Tauc gap": {"bar": "missed, with an error in a change of 23%, against a bar of 9% and 39% for predicting no change", "least_change_taken_as_resolved": "26%"}, "mean bond length": {"bar": "missed, with an error in a change of 2.7% among films, against a bar of 2% and 22% for predicting no change", "least_change_taken_as_resolved": "4%"}, "mean coordination number": {"bar": "missed, with an error in a change of 13% (15% among films), against a bar of 10% and 69% for predicting no change", "least_change_taken_as_resolved": "17%"}}}, "atoms_in_the_cell": {"Al": 3, "B": 3, "O": 65, "Si": 24, "Ti": 4}, "density_g_per_cm3": 2.369, "youngs_modulus_gpa": 61.525, "mean_coordination": 3.912, "mean_bond_length_angstrom": 1.635, "formation_energy_ev_per_atom": -2.985, "bulk_modulus_gpa": 35.302, "shear_modulus_gpa": 25.433, "failures": [], "structure_from_the_learned_potential": {"cubic_cell_side_angstrom": 11.214, "positions_angstrom": {"Al": [[2.646, 9.17, 7.999], [8.066, 8.127, 6.027], [3.266, 10.575, 10.612]], "B": [[5.189, 1.116, 0.724], [6.817, 8.097, 9.541], [0.622, 4.103, 0.095]], "O": [[6.718, 9.087, 3.321], [10.275, 2.198, 8.589], [10.567, 7.17, 8.625], [2.302, 6.166, 4.556], [5.887, 3.56, 6.996], [4.85, 4.8, 4.882], [2.517, 6.828, 1.297], [9.742, 4.763, 8.041], [4.002, 8.149, 7.769], [8.885, 5.291, 0.088], [8.595, 11.062, 0.26], [8.473, 6.836, 7.073], [1.279, 9.194, 1.571], [4.718, 7.432, 3.705], [8.468, 4.304, 2.192], [0.668, 7.553, 10.877], [10.116, 9.345, 10.123], [8.673, 0.018, 8.939], [4.475, 9.955, 4.423], [2.557, 0.191, 2.358], [4.233, 1.347, 3.92], [3.825, 4.91, 2.198], [8.835, 1.355, 2.348], [0.863, 3.898, 7.559], [6.283, 6.993, 10.148], [4.298, 1.976, 1.372], [0.162, 4.087, 10.037], [6.103, 8.307, 5.812], [8.482, 7.574, 4.445], [6.567, 8.326, 8.215], [11.14, 7.083, 3.082], [2.61, 1.978, 7.693], [1.209, 9.05, 8.894], [9.512, 11.095, 4.308], [4.719, 0.101, 11.199], [1.911, 4.403, 0.372], [6.33, 5.167, 0.794], [4.111, 5.547, 10.787], [7.719, 2.469, 8.517], [3.135, 8.875, 10.965], [9.259, 9.038, 2.389], [6.122, 4.394, 9.49], [7.708, 6.99, 1.989], [4.59, 0.437, 6.375], [1.713, 0.037, 11.154], [6.528, 1.373, 0.912], [5.424, 6.109, 7.095], [1.863, 2.936, 5.363], [8.753, 9.655, 6.36], [0.549, 9.436, 4.298], [8.769, 2.554, 0.122], [11.152, 10.896, 6.341], [8.948, 1.071, 6.607], [7.555, 9.02, 10.211], [2.103, 9.252, 6.386], [2.162, 2.716, 2.829], [11.093, 11.164, 2.107], [3.388, 10.654, 8.824], [0.307, 4.407, 3.903], [5.213, 1.947, 8.931], [2.251, 0.163, 5.056], [10.953, 3.794, 1.105], [10.904, 6.293, 6.131], [3.38, 4.393, 7.01], [11.064, 1.902, 3.834]], "Si": [[3.872, 0.149, 4.945], [5.716, 5.531, 10.56], [9.909, 6.273, 7.448], [1.347, 10.893, 1.438], [8.049, 8.167, 3.036], [9.353, 3.889, 0.846], [1.963, 8.083, 0.468], [4.884, 4.715, 6.494], [8.725, 10.153, 10.146], [3.1, 5.374, 0.829], [3.33, 1.619, 2.598], [8.901, 1.432, 8.183], [0.001, 8.289, 9.565], [5.409, 7.7, 7.268], [1.041, 2.976, 3.974], [1.197, 10.236, 5.565], [8.127, 1.254, 0.886], [6.268, 3.122, 8.513], [10.108, 0.812, 3.149], [2.18, 3.319, 6.889], [10.839, 3.711, 8.571], [7.799, 5.549, 1.329], [5.473, 8.72, 4.278], [9.568, 10.946, 5.928]], "Ti": [[3.887, 5.825, 3.759], [4.035, 0.967, 7.995], [10.995, 8.809, 2.828], [0.492, 6.069, 4.527]]}}, "structure_relaxed_by_dft": {"cubic_cell_side_angstrom": 11.227, "positions_angstrom": {"Al": [[2.645, 9.18, 7.997], [8.079, 8.138, 6.026], [3.257, 10.59, 10.618]], "B": [[5.184, 1.123, 0.721], [6.846, 8.101, 9.544], [0.627, 4.104, 0.097]], "O": [[6.729, 9.089, 3.311], [10.285, 2.209, 8.6], [10.547, 7.193, 8.653], [2.295, 6.16, 4.56], [5.89, 3.577, 7.008], [4.847, 4.816, 4.879], [2.52, 6.838, 1.308], [9.766, 4.777, 8.045], [4.024, 8.194, 7.757], [8.917, 5.292, 0.09], [8.588, 11.072, 0.268], [8.482, 6.837, 7.062], [1.276, 9.208, 1.58], [4.712, 7.444, 3.712], [8.489, 4.304, 2.196], [0.667, 7.562, 10.902], [10.155, 9.38, 10.152], [8.698, 0.024, 8.96], [4.489, 9.97, 4.433], [2.533, 0.205, 2.37], [4.225, 1.352, 3.928], [3.829, 4.905, 2.197], [8.838, 1.354, 2.352], [0.882, 3.901, 7.595], [6.304, 6.999, 10.15], [4.289, 1.98, 1.379], [0.147, 4.101, 10.058], [6.127, 8.316, 5.804], [8.52, 7.605, 4.442], [6.587, 8.331, 8.215], [11.155, 7.082, 3.09], [2.623, 1.962, 7.689], [1.22, 9.03, 8.903], [9.52, 11.099, 4.316], [4.705, 0.113, 11.2], [1.916, 4.418, 0.366], [6.356, 5.177, 0.79], [4.125, 5.567, 10.807], [7.723, 2.467, 8.524], [3.137, 8.894, 10.998], [9.273, 9.057, 2.37], [6.132, 4.399, 9.505], [7.742, 6.991, 1.991], [4.605, 0.437, 6.392], [1.704, 0.032, 11.166], [6.526, 1.384, 0.905], [5.419, 6.126, 7.093], [1.842, 2.929, 5.379], [8.773, 9.659, 6.373], [0.552, 9.464, 4.287], [8.781, 2.55, 0.125], [11.169, 10.909, 6.344], [8.962, 1.069, 6.62], [7.601, 9.017, 10.205], [2.076, 9.23, 6.389], [2.155, 2.734, 2.842], [11.09, 11.177, 2.101], [3.37, 10.658, 8.831], [0.285, 4.411, 3.923], [5.214, 1.955, 8.946], [2.265, 0.15, 5.081], [10.976, 3.773, 1.112], [10.935, 6.327, 6.155], [3.382, 4.394, 7.007], [11.074, 1.889, 3.84]], "Si": [[3.887, 0.152, 4.959], [5.732, 5.544, 10.572], [9.921, 6.291, 7.461], [1.334, 10.911, 1.44], [8.071, 8.182, 3.028], [9.374, 3.882, 0.85], [1.962, 8.097, 0.481], [4.886, 4.728, 6.493], [8.752, 10.17, 10.167], [3.107, 5.384, 0.832], [3.318, 1.63, 2.607], [8.914, 1.437, 8.197], [0.0, 8.299, 9.587], [5.426, 7.718, 7.264], [1.025, 2.977, 3.987], [1.199, 10.243, 5.569], [8.125, 1.256, 0.891], [6.272, 3.127, 8.523], [10.111, 0.803, 3.152], [2.184, 3.312, 6.902], [10.855, 3.722, 8.588], [7.826, 5.55, 1.329], [5.483, 8.73, 4.274], [9.581, 10.957, 5.939]], "Ti": [[3.881, 5.834, 3.754], [4.045, 0.954, 8.014], [11.006, 8.809, 2.83], [0.488, 6.073, 4.538]]}}, "run_times": ["melt and quench on the learned potential PET-MAD-S 1.6 (with VASP's single points, to correct its pressure), 6 runs (99 to 102 atoms): 5,229 to 5,817 s each on 4 vCPUs (AMD EPYC, Intel Xeon).", "r²SCAN+rVV10 relaxation in VASP, 6 runs (99 to 102 atoms): 313 to 953 s each on 16 vCPUs (AMD EPYC, Intel Xeon).", "r²SCAN response to a field in VASP, 4 runs (99 to 102 atoms): 875 to 2,867 s each on 16 vCPUs (AMD EPYC, Intel Xeon).", "r²SCAN response to a field in VASP (again, by damped steps, as the Born charges had missed their sum rule), 4 runs (99 to 102 atoms): 1,701 to 2,914 s each on 16 vCPUs (AMD EPYC).", "r²SCAN+rVV10 force constants in VASP, 4 runs (99 to 102 atoms): 495 to 855 s each on 16 vCPUs (AMD EPYC, Intel Xeon).", "r²SCAN+rVV10 elastic constants in VASP, 6 runs (99 to 102 atoms): 718 to 1,594 s each on 16 vCPUs (AMD EPYC, Intel Xeon).", "HSE06 levels in VASP, 4 runs (99 to 102 atoms): 131 to 177 s each on 16 vCPUs (AMD EPYC, Intel Xeon).", "r²SCAN optical spectrum in VASP, 4 runs (99 to 102 atoms): 493 to 611 s each on 16 vCPUs (AMD EPYC, Intel Xeon)."]}